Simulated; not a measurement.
{"formula": "HfCoZnAl", "space_group": "F-43m", "property": "orbital make-up of the electronic states", "method": {"name": "r²SCAN, with Löwdin's projections of the states", "program": "our DFT code", "known_error": "In our tests on 61 crystals, our DFT code and VASP agreed within 0.05 eV on a centre and 1 point on a share nine times in ten, but another choice of orbitals often changes a share by 10 to 60% of itself, and typically moves a centre by 0.1 eV, or by 0.3 for an early metal's d and 0.7 for a metal's p."}, "notes": ["Our DFT code projects the states on free atoms' orbitals, made orthogonal by Löwdin's method, and our own script averages over energy, so counts and shares are approximate.", "A shell's centre is the mean energy of the middle 80% of its filled states, over all its element's atoms, and its marks are the means around their 10% and 90% points. Its count includes its share of the bonds, so a formally empty shell has one too.", "In our tests against measurement (in arXiv:1505.05245 and arXiv:2007.11150), r²SCAN put the d states of Zn and Cd 1.6 to 3.2 eV too high.", "Energies are from the Fermi level, and states are counted down to −12 eV, or −17 for Hf 5d, Zn 3d and Al 3p. A shell may have gaps between its marks, so its centre is a mean and needn't be a level. Weight in a distant band can pull a mark far out, and the centre too.", "Densities of states are of both spins, and are converged to about 5%, except beside narrow peaks and in dips. Those at the Fermi level are averaged over about 0.1 eV, so beside a steep edge they take in its tail.", "The rest of the states lies in shells that aren't named, such as most elements' outer s, or in no orbital, as between the atoms. Most metals' empty p shells aren't projected on, so their neighbours' counts and shares take in part of that weight.", "These states are calculated without spin–orbit coupling, which would split Hf 5d.", "The remaining notes are on the crystal's structure and ground state.", "r²SCAN puts the magnetic metals Cr, Fe and Co too low in energy beside many of their compounds, so one that has been made can seem unstable, most of all where that element is among its competing phases.", "r²SCAN can give a metal moments that are too large, or that the real one lacks, and can choose the wrong order."], "caution": "The crystal's structure or ground state is in some doubt; see the notes after the results.", "structure": {"cell": {"a": 6.16}, "sites": [["Hf", "4a", 0, 0, 0], ["Co", "4c", 0.25, 0.25, 0.25], ["Zn", "4d", 0.75, 0.75, 0.75], ["Al", "4b", 0.5, 0.5, 0.5]], "relaxed_in": "r²SCAN", "starting_structure": "a calculated one from the Open Quantum Materials Database"}, "values": {"filled_shells": {"Hf 5d": {"electrons_per_atom": 3.6, "centre_eV": -2.76, "lower_mark_eV": -6.5, "upper_mark_eV": -0.7}, "Co 3d": {"electrons_per_atom": 7.9, "centre_eV": -2.1, "lower_mark_eV": -3.5, "upper_mark_eV": -1.0}, "Zn 3d": {"electrons_per_atom": 9.9, "centre_eV": -8.14, "lower_mark_eV": -8.4, "upper_mark_eV": -7.9}, "Al 3p": {"electrons_per_atom": 2.8, "centre_eV": -3.68, "lower_mark_eV": -7.3, "upper_mark_eV": -1.1}}, "states_at_the_fermi_level_per_eV_per_atom": 0.18, "mean_states_per_eV_per_atom_in_ranges_from_the_fermi_level": {"−1.5 to 0 eV": 0.61, "−0.3 to 0 eV": 0.33, "0 to 0.3 eV": 0.18, "0 to 1.5 eV": 0.36}, "shares_at_the_fermi_level_percent": {"Co 3d": 53, "Hf 5d": 21, "Al 3p": 11, "Zn 3d": 1, "the rest": 13}, "states_at_the_fermi_level_per_eV_per_atom_of_its_element": {"Hf 5d": 0.15, "Co 3d": 0.38, "Zn 3d": 0.007, "Al 3p": 0.077}}, "ground_state": {"method": "r²SCAN", "program": "our DFT code", "energy_above_hull_meV_per_atom": 110, "magnetic_order": "antiferromagnetic"}, "notes_on_the_results": {"notes": ["Within 1.5 eV of the Fermi level the density of states, per eV and atom and averaged over about 0.1 eV, is highest (1.31) at −1.45 eV. It stays above half of that from −2.63 to −1.12 eV, which reaches beyond those 1.5 eV. Within 1.5 eV of the Fermi level it is lowest (0.13) at +0.10 eV.", "The remaining notes are on the crystal's structure and ground state.", "In its magnetic order, a distortion strains the crystal by up to 0.3% and shifts atoms by up to 0.01 Å, which is averaged out in the structure that is given."]}, "run_times": {"this_property": ["Our DFT code, r²SCAN single point with density of states (8 atoms, 10×10×10 k-mesh, 18×18×18 k-mesh for the density of states, spin-polarised): 60 s on 16 vCPUs (AMD EPYC)."]}}